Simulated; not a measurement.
{"formula": "Ag2B2SeS3", "space_group": "C2", "property": "self-trapping of a carrier as a small polaron", "of": {"carrier": "electron"}, "method": {"name": "r²SCAN supercell at one k-point, searched from several distortions in PBEsol, with the carrier's self-interaction avoided by taking its energy from an orbital of the distorted, neutral cell and its forces from a run with a twentieth of it, and corrected for the cell's size", "program": "VASP 6.6.1, with our DFT code for the permittivities, and pydefect 0.10.1 for the correction", "known_error": "In 34 cases in oxides and halides, of which only three were free holes, it agreed with measurement on whether a carrier traps itself."}, "notes": ["A starting distortion around a single atom was calculated for B and Ag, and for no other element.", "Only a few of the crystal's bonds and sites were distorted, so a trap elsewhere isn't ruled out.", "The remaining notes are on the crystal's structure and ground state.", "r²SCAN puts Cu's and Ag's filled d levels too high, so such a compound's gap is typically 0.6 to 1.1 eV too narrow, and can close."], "values": {"trapping_energy_eV": 0.0}, "structure": {"cell": {"a": 10.075, "b": 5.472, "c": 5.699, "beta": 121.21}, "sites": [["Ag", "4c", 0.1391, 0, 0.8991], ["B", "4c", 0.1289, 0.463, 0.3893], ["Se", "2a", 0, 0.6348, 0], ["S", "2b", 0, 0.296, 0.5], ["S", "4c", 0.2593, 0.2235, 0.3529]], "relaxed_in": "r²SCAN", "starting_structure": "a guess, made by putting other elements into a known structure and scaling its cell"}, "ground_state": {"method": "r²SCAN", "program": "our DFT code", "energy_above_hull_meV_per_atom": 83, "magnetic_order": "none"}, "notes_on_the_results": {"notes": ["The supercell has 48 atoms, and its images lie 9.8 Å apart. In that cell, at one mean-value k-point, away from Γ, VASP relaxed three starting distortions with PBEsol, and then with r²SCAN the lowest that stayed localised and the likeliest that didn't. In r²SCAN, at that k-point, the undistorted cell's lowest empty orbital is 44% on B, 23% on Ag, 17% on S and 15% on Se, counting only what lies within spheres about the atoms, which would miss much of it if it is s-like.", "No self-trapped electron was found. Held on and around one B (one with 3 S and 1 Se neighbours), it costs 0.17 eV more than a free electron at the conduction-band bottom, and is on the verge of spreading out. So the trapping energy is given as 0. A large polaron, wider than the cell, isn't ruled out."]}, "run_times": {"this_property": ["Our DFT code, r²SCAN single point (8 atoms, 72 k-points): 8 s on 4 vCPUs (Intel Xeon).", "Our DFT code, r²SCAN DFPT Γ-point phonons, permittivity and Born charges with their ground state (8 atoms, 120 k-points, further k-points of its own for the field's response): 37 s on 16 vCPUs (AMD EPYC).", "pydefect, finite-size charge corrections, 2 runs: 2 to 3 s each on 4 vCPUs."]}}